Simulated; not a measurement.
{"formula": "LaBiO2S", "space_group": "P3m1", "property": "piezoelectric response", "method": {"name": "r²SCAN, from the Berry phases and stresses of strained cells, the Born charges and the vibrations at Γ, at 0 K", "program": "dft", "known_error": "In our tests of r²SCAN on three crystals like wurtzite, d₃₃ was 2 to 20% from the measured one, and a soft crystal's coefficients, or those whose electrons' and atoms' parts largely cancel, can be much further off."}, "notes": ["The coefficients are the independent ones of one domain, in Voigt's notation, with x along a and y in the plane of a and b. e is for a held strain, and d for a free crystal. Both change sign in the inverted crystal.", "The values leave out spin–orbit coupling.", "The remaining notes are on the crystal's structure and ground state.", "Without spin–orbit coupling, the gap in r²SCAN of a compound of Pb, Bi or Po can be far wider than the real one, as it is in PbTe and Bi₂Te₃.", "With spin–orbit coupling a gap in r²SCAN is usually too narrow, so it needn't be nearer the real one than the gap without."], "values": {"largest_longitudinal_e_C_per_m2": 1.73, "largest_longitudinal_d_pC_per_N": 18.5, "largest_shear_d_pC_per_N": 36.7, "size_of_hydrostatic_d_pC_per_N": 4.1, "largest_longitudinal_g_mV_m_per_N": 51.0, "largest_thickness_coupling_k2_percent": 5.7, "largest_shear_thickness_coupling_k2_percent": 13.8, "largest_clamped_film_e31f_C_per_m2": 1.77, "largest_harvesting_figure_GPa": 9.4, "e_C_per_m2": {"e15": -1.59, "e22": 0.47, "e31": -0.58, "e33": -0.09}, "d_pC_per_N": {"d15": -33.1, "d22": 7.9, "d31": -3.4, "d33": 2.7}, "elastic_constants_GPa": {"C11": 155, "C12": 76.7, "C13": 77.1, "C33": 162, "C44": 50.1, "C14": -4.6}}, "structure": {"cell": {"a": 4.018, "c": 6.871}, "sites": [["La", "1a", 0, 0, 0], ["Bi", "1b", "1/3", "2/3", 0.4392], ["O", "1a", 0, 0, 0.3504], ["O", "1b", "1/3", "2/3", 0.1002], ["S", "1c", "2/3", "1/3", 0.7193]], "relaxed_in": "r²SCAN", "starting_structure": "a calculated one from the Open Quantum Materials Database"}, "ground_state": {"method": "r²SCAN", "program": "dft", "energy_above_hull_meV_per_atom": 55, "magnetic_order": "none"}, "notes_on_the_results": {"notes": ["The longitudinal e is largest in size along (x, y, z) = (0.00, −0.85, 0.53), at −1.73 C/m². Of that, −0.19 comes from the electrons with the atoms held, and −1.54 from the atoms' shifts, to which the vibration at 71 cm⁻¹ (48% Bi and 43% La, by kinetic energy) gives −0.89.", "A plate's most nearly longitudinal thickness vibration has a coupling k² of up to 5.7%, with the plate's normal along (x, y, z) = (0.00, −0.86, 0.51). Along it, the static permittivity with the cell held is 35.8, and the stiffness against stretching is 158 GPa. A shear thickness vibration's k² is up to 13.8%, with the normal along (x, y, z) = (0.00, 1.00, 0.07). Its motion is along (x, y, z) = (0.00, −0.11, 0.99), with an e of 1.61 C/m² in size and a stiffness at zero field of 49.0 GPa. The static permittivity along that normal is 37.2.", "In a film that its substrate holds in the plane, the transverse coefficient e₃₁,f, which is the charge on its faces for a stretch in the plane, is up to 1.77 C/m² in size, with the film's normal along (x, y, z) = (0.50, 0.68, 0.54). With that normal, e₃₁,f is +1.77 C/m² for a stretch along (x, y, z) = (−0.14, −0.56, 0.82), against +0.52 for one across that. Of the +1.77, +0.18 comes from the electrons with the atoms held, and +1.59 from the atoms' shifts, to which the vibration at 71 cm⁻¹ (48% Bi and 43% La, by kinetic energy) gives +1.08. The harvesting figure e₃₁,f²/ε is up to 9.4 GPa, with the normal along (x, y, z) = (0.47, 0.68, 0.56), where the film's relative permittivity is 37.6.", "In size, the largest longitudinal d is 18.5 pC/N, along (x, y, z) = (0.00, −0.88, 0.48). The largest voltage coefficient g of a plate with electrodes on its faces, which is d over the free crystal's permittivity, both along its normal, is 51.0 mV m/N, along (x, y, z) = (0.00, −0.85, 0.52). The largest shear coefficient of any cut is 36.7 pC/N in size, with the field along a, and the shear in a plane that contains the field. The hydrostatic coefficient, which is the polarisation that an equal pressure on all sides gives, is 4.1 pC/N in size. For a field along the polar axis, in whichever sense gives the larger result, the least of the three principal strain coefficients is −2.7 pC/N."]}, "run_times": {"this_property": ["r²SCAN DFPT Γ-point phonons, permittivity and Born charges with their ground state (5 atoms, 144 k-points, further k-points of its own for the field's response): 45 s on 4 vCPUs (Intel Xeon).", "r²SCAN single point with Berry-phase polarisation, 5 runs (5 atoms, 144 k-points): 10 to 13 s each on 4 vCPUs (Intel Xeon), summing to 59 s.", "Together these used 6.9 vCPU-minutes."]}}